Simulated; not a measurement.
{"material": "amorphous SiO₂/largely crystalline HfO₂ with an oxide layer of 75% B and 25% Ag", "family": "dipole layers between amorphous silica and largely crystalline hafnia", "design": {"dopant": "Ag", "codopant": "B", "share": 75}, "added_cations_1e14_per_cm2": {"Ag": 1.81, "B": 5.44}, "method": "Learned potentials made this structure. NEP89 quenched the two films, and PET-MAD relaxed them, and then, with every mass set to 25 u, melted the middle of the stack at 5000 K, held it at 3200 K for 4.5 ps, cooled it to 1400 K in 9 ps and then to 100 K, and relaxed it. r²SCAN at 500 eV (PAW, Γ point, dipole correction) then relaxed it for up to 12 steps, towards 0.12 eV/Å. Atoms tagged 0 stayed where the potentials put them, and those tagged 2 moved as one body. The undoped stacks' and crystalline oxides' values were calculated beforehand in the DFT code, with the same PAW files. A threshold shift is the vacuum step of a blank, which is the same stack with a layer of HfO₂, less this stack's.", "check_against_measurements": "This method missed its check: for six elements, differences between mean shifts were 0.32 V off, where 0.25 was allowed and predicting no change gives 0.44. That supports a large change's direction, and not its size. The other quantities are unchecked. No measured shift was compared for Ag. No measured shift was compared for B.", "limits": "There is no silicon channel, gate metal or fixed charge, and the layer was put at the interface by hand. The potentials have no explicit long-range electrostatics. PET-MAD's energies favour large dipoles more than r²SCAN's do, so it probably exaggerates differences between layers. The slab's free faces can set its gap. The melt's height is fixed by an assumed volume for each oxide, which the added thickness mostly repeats.", "note": "This is one small glass. Its step scatters from glass to glass by 0.6 to 1.2 V, depending on the layer, so only the mean of many is a prediction. A state's shares are as the DFT code divides it among the atoms, and another division would give other shares.", "zero_of_the_shifts": "The blank only adds HfO₂ to HfO₂, which should shift nothing, yet its vacuum step lies 0.26 ± 0.05 V from that of the stack with no layer, for an unknown cause. So the zero of these shifts is unsure by about that much, and those from the blank were mostly more negative than the measured ones.", "threshold_shift_of_all_cells_V": {"mean": -0.613, "standard_error": 0.095, "cells": 127, "mean_from_the_stack_with_no_layer": -0.352}, "r2SCAN": {"vacuum_step_hafnia_less_silica_eV": -0.434, "slab_gap_eV": 3.333, "highest_filled_state_shares": {"O": 0.41, "Si": 0.0, "Hf": 0.03, "B": 0.01, "Ag": 0.55}, "lowest_empty_state_shares": {"O": 0.52, "Si": 0.07, "Hf": 0.08, "B": 0.02, "Ag": 0.3}, "threshold_shift_V": -0.565, "largest_force_left_eV_per_angstrom": 0.072, "dopants": {"Ag": {"effective_coordination_number": 2.67, "oxygen_bond_angstrom": 2.302, "share_of_its_oxygens_on_Si": 0.2, "share_of_its_oxygens_on_Hf": 0.6}, "B": {"effective_coordination_number": 2.96, "oxygen_bond_angstrom": 1.367, "share_of_its_oxygens_on_Si": 0.13, "share_of_its_oxygens_on_Hf": 0.67}}, "Si_O_Si_bridges": 46, "oxygens_on_one_Si": 4, "O_O_bonds": 0}, "structure_from_the_learned_potentials": {"cell_angstrom": [10.5, 10.5, 29.0], "elements": "O O Si Si Si Si O Si O O O Si O O O O O O O O Si Si Si Si O O O O O O O Si O O O O O O Si O Si O O O Si Si Si Si O O Si Si Si O O O Si O O O O O O Si Si Si O O O O O O Hf O O O Hf O Hf O O Hf Hf O Hf O O O O Hf O Hf Hf O O O O O O O O O O O O O O O O Hf O O Hf Hf O Hf O O O O Hf Hf Hf O Hf Hf Hf Hf O O O O O O Hf O O O O Hf Hf O O Hf O B O O O O B B Ag Ag O B O O O B B O", "tags": "010000111110011101010010010000100010011011011011111011111011000100110000112111222221222122211122112221212111111212222112121212211211222112112121111111111111111111", "positions_angstrom": [[1.488, 1.186, 7.18], [3.571, 1.527, 9.98], [5.208, 3.607, 6.525], [2.001, 6.512, 8.746], [0.108, 1.765, 7.875], [2.524, 10.424, 6.955], [0.103, 3.646, 11.365], [7.947, 0.919, 12.152], [3.214, 3.454, 11.735], [3.814, 0.829, 12.467], [6.922, 2.162, 12.262], [10.142, 4.735, 8.175], [2.964, 9.984, 8.473], [9.305, 8.689, 11.086], [4.703, 9.73, 10.568], [0.956, 1.072, 15.514], [0.076, 7.246, 5.381], [8.99, 7.36, 13.535], [6.92, 10.474, 6.393], [5.583, 9.58, 13.138], [5.449, 0.636, 6.727], [6.545, 5.991, 6.666], [4.093, 4.834, 11.748], [3.738, 6.014, 6.39], [5.057, 3.62, 8.141], [6.566, 3.761, 10.172], [7.717, 6.801, 5.91], [5.443, 2.107, 6.048], [2.614, 6.814, 5.557], [1.752, 9.341, 6.023], [2.224, 7.198, 10.199], [5.653, 4.68, 9.204], [9.348, 0.839, 7.366], [1.266, 7.563, 7.749], [6.944, 7.934, 10.395], [9.539, 5.99, 7.354], [3.376, 6.123, 7.974], [3.196, 8.685, 12.338], [9.42, 4.702, 11.016], [9.103, 8.836, 6.496], [4.345, 9.811, 12.166], [0.14, 1.71, 9.49], [10.342, 3.314, 7.395], [9.472, 1.363, 11.89], [6.753, 3.693, 11.778], [9.23, 7.217, 6.31], [3.077, 1.884, 11.474], [6.624, 9.995, 14.323], [4.532, 5.275, 10.232], [9.132, 4.48, 9.431], [0.151, 2.069, 11.063], [4.172, 0.146, 9.352], [2.375, 7.368, 11.818], [8.166, 4.445, 12.015], [9.891, 6.198, 11.25], [0.928, 7.773, 12.485], [9.826, 7.524, 12.179], [7.96, 9.428, 8.59], [1.514, 1.461, 11.684], [7.479, 0.03, 10.885], [6.523, 4.466, 6.099], [3.907, 4.44, 5.962], [3.986, 0.092, 6.207], [8.014, 9.177, 10.196], [1.427, 7.761, 6.133], [8.323, 10.082, 7.164], [5.451, 4.314, 12.524], [3.116, 6.001, 12.329], [5.176, 6.732, 6.199], [1.083, 5.178, 8.786], [6.45, 5.825, 8.317], [5.37, 0.556, 8.346], [7.832, 1.617, 19.38], [9.675, 2.781, 19.31], [7.554, 4.195, 21.797], [2.209, 5.602, 19.947], [5.999, 9.613, 18.155], [9.085, 5.451, 19.684], [7.555, 7.976, 23.176], [0.559, 6.729, 21.594], [4.054, 4.2, 21.806], [5.805, 5.311, 22.08], [4.052, 7.978, 23.181], [6.188, 8.464, 19.68], [5.805, 0.067, 22.088], [0.554, 4.2, 21.806], [9.304, 1.43, 23.568], [2.32, 2.843, 19.837], [2.303, 1.434, 23.576], [4.054, 2.73, 23.2], [5.804, 1.432, 23.566], [0.346, 6.559, 19.554], [7.444, 6.966, 19.48], [4.538, 3.236, 18.435], [2.304, 9.127, 23.612], [2.304, 3.879, 23.619], [10.204, 8.03, 15.981], [8.24, 5.431, 16.36], [9.301, 3.875, 23.618], [0.557, 9.454, 21.796], [4.047, 1.481, 21.613], [2.768, 8.543, 16.483], [2.303, 6.684, 23.559], [1.738, 3.291, 15.243], [7.553, 1.477, 21.611], [7.521, 3.118, 18.124], [7.924, 0.105, 13.535], [5.732, 5.613, 19.724], [9.254, 8.006, 19.899], [8.418, 7.311, 15.57], [7.826, 0.102, 17.994], [4.042, 6.73, 21.595], [9.555, 9.355, 18.431], [0.556, 7.977, 23.181], [5.806, 9.123, 23.608], [2.304, 0.073, 22.094], [7.554, 9.45, 21.79], [0.816, 8.091, 18.414], [4.738, 2.469, 16.144], [4.053, 9.454, 21.796], [2.35, 0.118, 16.791], [0.554, 2.73, 23.2], [3.876, 1.484, 19.474], [9.306, 6.68, 23.548], [0.812, 1.625, 19.54], [9.304, 5.31, 22.08], [2.304, 5.317, 22.085], [3.897, 5.143, 18.969], [5.904, 0.773, 19.764], [5.807, 3.876, 23.618], [1.963, 5.659, 15.404], [2.335, 0.253, 20.021], [5.802, 6.683, 23.546], [0.556, 1.482, 21.613], [7.554, 2.728, 23.196], [8.011, 7.93, 17.671], [9.398, 0.264, 19.971], [9.303, 9.12, 23.606], [3.379, 6.695, 17.732], [1.28, 7.046, 16.645], [9.306, 0.067, 22.089], [4.154, 10.462, 18.037], [7.553, 6.723, 21.592], [9.255, 4.127, 17.755], [6.017, 0.698, 15.248], [3.782, 2.929, 17.174], [10.274, 2.928, 16.54], [0.591, 0.21, 17.975], [3.219, 4.244, 16.849], [5.119, 8.177, 17.031], [3.845, 7.83, 17.096], [6.394, 7.411, 11.445], [6.499, 3.917, 16.172], [1.291, 10.464, 13.618], [0.372, 5.566, 17.739], [4.762, 1.211, 15.538], [7.098, 8.756, 15.198], [5.844, 6.882, 12.396], [3.649, 0.503, 15.302], [0.79, 2.421, 15.77], [2.278, 4.414, 15.806], [2.761, 1.948, 17.515]]}, "structure_after_r2SCAN": {"cell_angstrom": [10.5, 10.5, 29.0], "elements": "O O Si Si Si Si O Si O O O Si O O O O O O O O Si Si Si Si O O O O O O O Si O O O O O O Si O Si O O O Si Si Si Si O O Si Si Si O O O Si O O O O O O Si Si Si O O O O O O Hf O O O Hf O Hf O O Hf Hf O Hf O O O O Hf O Hf Hf O O O O O O O O O O O O O O O O Hf O O Hf Hf O Hf O O O O Hf Hf Hf O Hf Hf Hf Hf O O O O O O Hf O O O O Hf Hf O O Hf O B O O O O B B Ag Ag O B O O O B B O", "tags": "010000111110011101010010010000100010011011011011111011111011000100110000112111222221222122211122112221212111111212222112121212211211222112112121111111111111111111", "positions_angstrom": [[1.488, 1.186, 7.18], [3.589, 1.536, 9.962], [5.208, 3.607, 6.525], [2.001, 6.512, 8.746], [0.108, 1.765, 7.875], [2.524, 10.424, 6.955], [0.137, 3.652, 11.34], [8.016, 0.949, 12.133], [3.291, 3.457, 11.742], [3.944, 0.846, 12.405], [7.023, 2.214, 12.269], [10.142, 4.735, 8.175], [2.964, 9.984, 8.473], [9.426, 8.733, 10.925], [4.71, 9.695, 10.531], [1.03, 0.848, 15.096], [0.076, 7.246, 5.381], [8.885, 7.311, 13.214], [6.92, 10.474, 6.393], [5.694, 9.53, 13.009], [5.449, 0.636, 6.727], [6.545, 5.991, 6.666], [4.136, 4.855, 11.753], [3.738, 6.014, 6.39], [5.057, 3.62, 8.141], [6.581, 3.772, 10.168], [7.717, 6.801, 5.91], [5.443, 2.107, 6.048], [2.614, 6.814, 5.557], [1.752, 9.341, 6.023], [2.252, 7.221, 10.176], [5.653, 4.68, 9.204], [9.348, 0.839, 7.366], [1.266, 7.563, 7.749], [7.036, 7.947, 10.443], [9.539, 5.99, 7.354], [3.376, 6.123, 7.974], [3.231, 8.686, 12.323], [9.469, 4.709, 10.969], [9.103, 8.836, 6.496], [4.387, 9.808, 12.138], [0.169, 1.706, 9.485], [10.342, 3.314, 7.395], [9.544, 1.355, 11.87], [6.807, 3.734, 11.77], [9.23, 7.217, 6.31], [3.135, 1.891, 11.476], [6.728, 9.89, 14.215], [4.532, 5.269, 10.218], [9.121, 4.448, 9.405], [0.225, 2.07, 11.06], [4.172, 0.146, 9.352], [2.421, 7.378, 11.789], [8.205, 4.532, 11.97], [10.012, 6.203, 11.07], [0.94, 7.806, 12.417], [9.861, 7.524, 11.985], [7.96, 9.428, 8.59], [1.579, 1.476, 11.683], [7.527, 0.064, 10.867], [6.523, 4.466, 6.099], [3.907, 4.44, 5.962], [3.986, 0.092, 6.207], [8.056, 9.212, 10.18], [1.427, 7.761, 6.133], [8.323, 10.082, 7.164], [5.513, 4.356, 12.522], [3.105, 5.995, 12.3], [5.176, 6.732, 6.199], [1.083, 5.178, 8.786], [6.45, 5.825, 8.317], [5.37, 0.556, 8.346], [7.923, 1.374, 18.95], [9.781, 2.536, 18.848], [7.647, 3.927, 21.372], [2.285, 5.367, 19.518], [6.079, 9.428, 17.662], [9.166, 5.2, 19.25], [7.648, 7.708, 22.751], [0.653, 6.461, 21.17], [4.148, 3.933, 21.382], [5.898, 5.044, 21.656], [4.146, 7.711, 22.757], [6.301, 8.262, 19.18], [5.898, -0.2, 21.664], [0.648, 3.932, 21.382], [9.398, 1.162, 23.144], [2.41, 2.59, 19.509], [2.397, 1.167, 23.152], [4.148, 2.463, 22.775], [5.898, 1.164, 23.142], [0.419, 6.317, 19.134], [7.526, 6.738, 19.089], [4.562, 3.036, 18.054], [2.398, 8.859, 23.188], [2.398, 3.612, 23.195], [10.313, 7.745, 15.494], [8.272, 5.189, 15.97], [9.394, 3.607, 23.193], [0.651, 9.186, 21.372], [4.14, 1.214, 21.189], [2.834, 8.32, 16.042], [2.396, 6.417, 23.135], [1.804, 3.066, 14.824], [7.646, 1.209, 21.186], [7.593, 2.877, 17.712], [8.007, 0.093, 13.486], [5.835, 5.394, 19.289], [9.357, 7.763, 19.53], [8.475, 7.092, 15.288], [7.948, -0.141, 17.578], [4.136, 6.462, 21.171], [9.653, 9.127, 18.07], [0.65, 7.709, 22.756], [5.9, 8.855, 23.183], [2.398, -0.195, 21.669], [7.648, 9.182, 21.365], [0.893, 7.84, 17.985], [4.708, 2.322, 15.768], [4.146, 9.186, 21.372], [2.411, -0.113, 16.404], [0.648, 2.462, 22.776], [3.96, 1.253, 19.081], [9.399, 6.412, 23.124], [0.916, 1.392, 19.132], [9.398, 5.043, 21.656], [2.397, 5.049, 21.66], [3.971, 4.962, 18.561], [5.999, 0.551, 19.307], [5.901, 3.609, 23.194], [2.041, 5.434, 14.962], [2.426, -0.003, 19.585], [5.896, 6.415, 23.122], [0.65, 1.214, 21.189], [7.648, 2.46, 22.772], [8.192, 7.656, 17.291], [9.498, 0.034, 19.566], [9.396, 8.852, 23.182], [3.466, 6.497, 17.314], [1.368, 6.802, 16.229], [9.399, -0.201, 21.665], [4.224, 10.256, 17.613], [7.646, 6.456, 21.168], [9.329, 3.886, 17.34], [6.079, 0.497, 15.219], [3.768, 2.742, 16.821], [10.307, 2.716, 16.055], [0.661, -0.042, 17.559], [3.179, 4.039, 16.509], [5.186, 7.976, 16.574], [3.913, 7.624, 16.653], [6.352, 7.435, 11.409], [6.495, 3.726, 15.813], [0.933, 9.945, 13.447], [0.448, 5.325, 17.312], [4.792, 1.032, 15.281], [7.213, 8.635, 15.04], [5.649, 6.893, 12.243], [3.734, 0.291, 14.952], [0.844, 2.2, 15.328], [2.314, 4.194, 15.405], [2.768, 1.728, 17.151]]}, "run_times": ["melt and quench of 2 cells with the learned potential PET-MAD, 64 runs (162 atoms): 2,825 to 5,617 s each on 4 vCPUs (AMD EPYC, Intel Xeon).", "r²SCAN relaxation, 127 runs (162 atoms): 125 to 1,172 s each on 16 vCPUs (AMD EPYC, Intel Xeon).", "HSE06 single point, 4 runs (162 atoms): 470 to 717 s each on 16 vCPUs (AMD EPYC, Intel Xeon)."]}